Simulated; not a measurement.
{"material": "amorphous Lu₀.₆Y₀.₄O₁.₂₉N₀.₁₄ on 4H-SiC", "family": "amorphous insulators on GaN and silicon carbide", "design": {"channel": "4H-SiC", "host": "Lu", "guest": "Y", "share": 0.4, "nitrogen": 0.1}, "what": "one periodic stack of amorphous Lu₀.₆Y₀.₄O₁.₂₉N₀.₁₄ and 4H-SiC(0001), with two interfaces", "formula": "Lu23Y15C120H24N6O60Si120", "method": "Quenched from the melt with the learned potential PET-MAD, and partly relaxed in r²SCAN with the channel's inner planes held. The barriers use this stack's line-up, HSE06 edges for the channel, and dielectric-dependent PBE0 edges for the vibrating glass. The channel is two mirrored halves, whose backs are capped with hydrogen and face each other across a gap.", "check_against_measurements": {"summary": "Barriers for holes were compared with 18 photoemission values from three groups, mostly of simple oxides on GaN. A change of insulator within one group's values was 0.63 eV off, against 1.03 eV for predicting no change, but among the metal oxides alone it was hardly better than predicting no change. Barriers for electrons failed the same check (1.6 eV off, no better than no change), and oxynitrides, the interface's own dipole and the other properties are unchecked.", "properties": {"barrier for holes": {"bar": "missed, with an error in a change of 0.63 eV, where 0.5 was allowed and predicting no change gives 1.03", "least_change_taken_as_resolved": "0.65 eV"}}, "failed": {"barrier for electrons": "an error in a change of 1.63 eV, against a bar of 0.50 and 1.60 for predicting no change"}}, "known_limit": "Against 12 measured cases on GaN and SiC, ten of this method's conduction edges were within about 0.8 eV, as often high as low. MgO's was about 3 eV too low, and that of an oxide of Al and Ti 1.5 eV too high. So a change in the barrier for electrons between insulators was no better than predicting none.", "caveats": ["By our own rule, a cell is partly crystallised if its cations' strongest Bragg peak is over half a perfect crystal's. Glassy ones have 0.15 to 0.4 of it, and some lie between.", "The hybrid's gaps of these glasses can miss those of real films by about 2 eV either way. Silica's is 9.9 eV against a measured 8.9 (Afanas'ev and Stesmans, 2000), and MgO's barriers on GaN are 2.3 eV for holes and 0.1 for electrons, against a measured 1.2 and 2.8 (Supardan and colleagues, 2019)."], "quench_ps": 13.8, "partly_crystallised": false, "strongest_bragg_peak_of_the_cations": 0.488, "barriers_ev": {"electrons": 0.186, "holes": 1.118}, "r2scan_gap_at_one_k_point_ev": 1.345, "largest_force_left_ev_angstrom": 0.183, "structure_from_learned_potential": {"lattice_angstrom": [[9.228, 5.328, 0.0], [-9.228, 5.328, 0.0], [0.0, 0.0, 44.758]], "sites_fractional": [["Si", 0.0023, 0.501, 0.6123], ["Si", 0.1686, 0.8326, 0.6123], ["Si", 0.999, 0.9959, 0.6123], ["Si", 0.1678, 0.3322, 0.6132], ["Si", 0.3364, 0.6726, 0.6122], ["Si", 0.331, 0.1615, 0.6133], ["Si", 0.4992, 0.4981, 0.6133], ["Si", 0.6686, 0.8363, 0.6124], ["Si", 0.5041, 0.001, 0.6121], ["Si", 0.6644, 0.3315, 0.6133], ["Si", 0.8325, 0.6637, 0.6121], ["Si", 0.838, 0.1682, 0.6131], ["C", 0.1677, 0.667, 0.5981], ["C", 0.3349, 0.9987, 0.5985], ["C", 0.1659, 0.1649, 0.599], ["C", 0.3339, 0.5011, 0.5996], ["C", 0.5028, 0.8347, 0.5978], ["C", 0.4979, 0.3313, 0.599], ["C", 0.6661, 0.666, 0.5992], ["C", 0.8354, 0.0004, 0.5983], ["C", 0.6701, 0.1684, 0.5989], ["C", 0.833, 0.4978, 0.5988], ["C", 0.0002, 0.8307, 0.5985], ["C", 0.0033, 0.3347, 0.5988], ["Si", 0.1667, 0.6668, 0.5559], ["Si", 0.3336, 0.9999, 0.5562], ["Si", 0.1664, 0.1665, 0.5564], ["Si", 0.3333, 0.5, 0.5565], ["Si", 0.5005, 0.8336, 0.5558], ["Si", 0.4995, 0.3329, 0.5565], ["Si", 0.6663, 0.6664, 0.5563], ["Si", 0.8336, 0.0001, 0.5561], ["Si", 0.6674, 0.1672, 0.5564], ["Si", 0.8331, 0.4994, 0.5562], ["Si", 1.0, 0.8328, 0.5561], ["Si", 0.0006, 0.3335, 0.5563], ["C", 0.1667, 0.5, 0.5421], ["C", 0.3333, 0.8333, 0.5421], ["C", 0.1667, 1.0, 0.5421], ["C", 0.3333, 0.3333, 0.5421], ["C", 0.5, 0.6667, 0.5421], ["C", 0.5, 0.1667, 0.5421], ["C", 0.6667, 0.5, 0.5421], ["C", 0.8333, 0.8333, 0.5421], ["C", 0.6667, 1.0, 0.5421], ["C", 0.8333, 0.3333, 0.5421], ["C", 0.0, 0.6667, 0.5421], ["C", 0.0, 0.1667, 0.5421], ["Si", 0.1667, 0.5, 0.4998], ["Si", 0.3333, 0.8333, 0.4998], ["Si", 0.1667, 1.0, 0.4998], ["Si", 0.3333, 0.3333, 0.4998], ["Si", 0.5, 0.6667, 0.4998], ["Si", 0.5, 0.1667, 0.4998], ["Si", 0.6667, 0.5, 0.4998], ["Si", 0.8333, 0.8333, 0.4998], ["Si", 0.6667, 1.0, 0.4998], ["Si", 0.8333, 0.3333, 0.4998], ["Si", 0.0, 0.6667, 0.4998], ["Si", 0.0, 0.1667, 0.4998], ["C", 0.1667, 0.6667, 0.4857], ["C", 0.3333, 0.0, 0.4857], ["C", 0.1667, 0.1667, 0.4857], ["C", 0.3333, 0.5, 0.4857], ["C", 0.5, 0.8333, 0.4857], ["C", 0.5, 0.3333, 0.4857], ["C", 0.6667, 0.6667, 0.4857], ["C", 0.8333, 0.0, 0.4857], ["C", 0.6667, 0.1667, 0.4857], ["C", 0.8333, 0.5, 0.4857], ["C", 0.0, 0.8333, 0.4857], ["C", 0.0, 0.3333, 0.4857], ["Si", 0.1667, 0.6667, 0.4435], ["Si", 0.3333, 0.0, 0.4435], ["Si", 0.1667, 0.1667, 0.4435], ["Si", 0.3333, 0.5, 0.4435], ["Si", 0.5, 0.8333, 0.4435], ["Si", 0.5, 0.3333, 0.4435], ["Si", 0.6667, 0.6667, 0.4435], ["Si", 0.8333, 0.0, 0.4435], ["Si", 0.6667, 0.1667, 0.4435], ["Si", 0.8333, 0.5, 0.4435], ["Si", 0.0, 0.8333, 0.4435], ["Si", 0.0, 0.3333, 0.4435], ["C", 1.0, 0.5, 0.4296], ["C", 0.1667, 0.8333, 0.4296], ["C", 0.0, 0.0, 0.4296], ["C", 0.1667, 0.3333, 0.4296], ["C", 0.3333, 0.6667, 0.4296], ["C", 0.3333, 0.1667, 0.4296], ["C", 0.5, 0.5, 0.4296], ["C", 0.6667, 0.8333, 0.4296], ["C", 0.5, 1.0, 0.4296], ["C", 0.6667, 0.3333, 0.4296], ["C", 0.8333, 0.6667, 0.4296], ["C", 0.8333, 0.1667, 0.4296], ["Si", 1.0, 0.5, 0.3873], ["Si", 0.1667, 0.8333, 0.3873], ["Si", 0.0, 0.0, 0.3873], ["Si", 0.1667, 0.3333, 0.3873], ["Si", 0.3333, 0.6667, 0.3873], ["Si", 0.3333, 0.1667, 0.3873], ["Si", 0.5, 0.5, 0.3873], ["Si", 0.6667, 0.8333, 0.3873], ["Si", 0.5, 1.0, 0.3873], ["Si", 0.6667, 0.3333, 0.3873], ["Si", 0.8333, 0.6667, 0.3873], ["Si", 0.8333, 0.1667, 0.3873], ["C", 0.1667, 0.6667, 0.3732], ["C", 0.3333, 0.0, 0.3732], ["C", 0.1667, 0.1667, 0.3732], ["C", 0.3333, 0.5, 0.3732], ["C", 0.5, 0.8333, 0.3732], ["C", 0.5, 0.3333, 0.3732], ["C", 0.6667, 0.6667, 0.3732], ["C", 0.8333, 0.0, 0.3732], ["C", 0.6667, 0.1667, 0.3732], ["C", 0.8333, 0.5, 0.3732], ["C", 0.0, 0.8333, 0.3732], ["C", 0.0, 0.3333, 0.3732], ["H", 0.1667, 0.6667, 0.3493], ["H", 0.3333, 0.0, 0.3493], ["H", 0.1667, 0.1667, 0.3493], ["H", 0.3333, 0.5, 0.3493], ["H", 0.5, 0.8333, 0.3493], ["H", 0.5, 0.3333, 0.3493], ["H", 0.6667, 0.6667, 0.3493], ["H", 0.8333, 0.0, 0.3493], ["H", 0.6667, 0.1667, 0.3493], ["H", 0.8333, 0.5, 0.3493], ["H", 0.0, 0.8333, 0.3493], ["H", 0.0, 0.3333, 0.3493], ["Si", 0.998, 0.51, 0.9971], ["Si", 0.1697, 0.8348, 0.0009], ["Si", 0.9976, 0.9977, 0.001], ["Si", 0.1637, 0.3322, 0.9999], ["Si", 0.3298, 0.66, 0.9991], ["Si", 0.3322, 0.1676, 0.9992], ["Si", 0.496, 0.4959, 1.0], ["Si", 0.6609, 0.8338, 0.9976], ["Si", 0.4958, 0.0001, 0.0005], ["Si", 0.6655, 0.3335, 0.0001], ["Si", 0.8226, 0.6627, 0.0019], ["Si", 0.8324, 0.1698, 0.9975], ["C", 0.1675, 0.6673, 0.0142], ["C", 0.3315, 0.0025, 0.0149], ["C", 0.164, 0.1652, 0.0141], ["C", 0.331, 0.4965, 0.0144], ["C", 0.496, 0.831, 0.0134], ["C", 0.4988, 0.3325, 0.0144], ["C", 0.6589, 0.6674, 0.0144], ["C", 0.83, 0.0008, 0.0127], ["C", 0.6668, 0.1669, 0.0138], ["C", 0.8298, 0.5001, 0.0146], ["C", 0.9971, 0.8299, 0.0143], ["C", 0.9971, 0.3373, 0.0122], ["Si", 0.1669, 0.6664, 0.0559], ["Si", 0.3331, 0.0006, 0.0564], ["Si", 0.1665, 0.1671, 0.0561], ["Si", 0.3326, 0.4991, 0.0562], ["Si", 0.4993, 0.8325, 0.0556], ["Si", 0.5, 0.3332, 0.0561], ["Si", 0.6647, 0.667, 0.0562], ["Si", 0.8321, 0.0003, 0.0555], ["Si", 0.6673, 0.1669, 0.0558], ["Si", 0.833, 0.4997, 0.0562], ["Si", 0.9997, 0.8326, 0.0563], ["Si", 0.9998, 0.3342, 0.0551], ["C", 0.1667, 0.5, 0.0702], ["C", 0.3333, 0.8333, 0.0702], ["C", 0.1667, 1.0, 0.0702], ["C", 0.3333, 0.3333, 0.0702], ["C", 0.5, 0.6667, 0.0702], ["C", 0.5, 0.1667, 0.0702], ["C", 0.6667, 0.5, 0.0702], ["C", 0.8333, 0.8333, 0.0702], ["C", 0.6667, 1.0, 0.0702], ["C", 0.8333, 0.3333, 0.0702], ["C", 0.0, 0.6667, 0.0702], ["C", 0.0, 0.1667, 0.0702], ["Si", 0.1667, 0.5, 0.1125], ["Si", 0.3333, 0.8333, 0.1125], ["Si", 0.1667, 1.0, 0.1125], ["Si", 0.3333, 0.3333, 0.1125], ["Si", 0.5, 0.6667, 0.1125], ["Si", 0.5, 0.1667, 0.1125], ["Si", 0.6667, 0.5, 0.1125], ["Si", 0.8333, 0.8333, 0.1125], ["Si", 0.6667, 1.0, 0.1125], ["Si", 0.8333, 0.3333, 0.1125], ["Si", 0.0, 0.6667, 0.1125], ["Si", 0.0, 0.1667, 0.1125], ["C", 0.1667, 0.6667, 0.1266], ["C", 0.3333, 0.0, 0.1266], ["C", 0.1667, 0.1667, 0.1266], ["C", 0.3333, 0.5, 0.1266], ["C", 0.5, 0.8333, 0.1266], ["C", 0.5, 0.3333, 0.1266], ["C", 0.6667, 0.6667, 0.1266], ["C", 0.8333, 0.0, 0.1266], ["C", 0.6667, 0.1667, 0.1266], ["C", 0.8333, 0.5, 0.1266], ["C", 0.0, 0.8333, 0.1266], ["C", 0.0, 0.3333, 0.1266], ["Si", 0.1667, 0.6667, 0.1688], ["Si", 0.3333, 0.0, 0.1688], ["Si", 0.1667, 0.1667, 0.1688], ["Si", 0.3333, 0.5, 0.1688], ["Si", 0.5, 0.8333, 0.1688], ["Si", 0.5, 0.3333, 0.1688], ["Si", 0.6667, 0.6667, 0.1688], ["Si", 0.8333, 0.0, 0.1688], ["Si", 0.6667, 0.1667, 0.1688], ["Si", 0.8333, 0.5, 0.1688], ["Si", 0.0, 0.8333, 0.1688], ["Si", 0.0, 0.3333, 0.1688], ["C", 1.0, 0.5, 0.1827], ["C", 0.1667, 0.8333, 0.1827], ["C", 0.0, 0.0, 0.1827], ["C", 0.1667, 0.3333, 0.1827], ["C", 0.3333, 0.6667, 0.1827], ["C", 0.3333, 0.1667, 0.1827], ["C", 0.5, 0.5, 0.1827], ["C", 0.6667, 0.8333, 0.1827], ["C", 0.5, 1.0, 0.1827], ["C", 0.6667, 0.3333, 0.1827], ["C", 0.8333, 0.6667, 0.1827], ["C", 0.8333, 0.1667, 0.1827], ["Si", 1.0, 0.5, 0.225], ["Si", 0.1667, 0.8333, 0.225], ["Si", 0.0, 0.0, 0.225], ["Si", 0.1667, 0.3333, 0.225], ["Si", 0.3333, 0.6667, 0.225], ["Si", 0.3333, 0.1667, 0.225], ["Si", 0.5, 0.5, 0.225], ["Si", 0.6667, 0.8333, 0.225], ["Si", 0.5, 1.0, 0.225], ["Si", 0.6667, 0.3333, 0.225], ["Si", 0.8333, 0.6667, 0.225], ["Si", 0.8333, 0.1667, 0.225], ["C", 0.1667, 0.6667, 0.2391], ["C", 0.3333, 0.0, 0.2391], ["C", 0.1667, 0.1667, 0.2391], ["C", 0.3333, 0.5, 0.2391], ["C", 0.5, 0.8333, 0.2391], ["C", 0.5, 0.3333, 0.2391], ["C", 0.6667, 0.6667, 0.2391], ["C", 0.8333, 0.0, 0.2391], ["C", 0.6667, 0.1667, 0.2391], ["C", 0.8333, 0.5, 0.2391], ["C", 0.0, 0.8333, 0.2391], ["C", 0.0, 0.3333, 0.2391], ["H", 0.1667, 0.6667, 0.263], ["H", 0.3333, 0.0, 0.263], ["H", 0.1667, 0.1667, 0.263], ["H", 0.3333, 0.5, 0.263], ["H", 0.5, 0.8333, 0.263], ["H", 0.5, 0.3333, 0.263], ["H", 0.6667, 0.6667, 0.263], ["H", 0.8333, 0.0, 0.263], ["H", 0.6667, 0.1667, 0.263], ["H", 0.8333, 0.5, 0.263], ["H", 0.0, 0.8333, 0.263], ["H", 0.0, 0.3333, 0.263], ["O", 0.8871, 0.1509, 0.7077], ["Lu", 0.6153, 0.9825, 0.8027], ["Lu", 0.9348, 0.0766, 0.9291], ["O", 0.6676, 0.3344, 0.9637], ["Y", 0.7648, 0.9146, 0.8659], ["O", 0.671, 0.8444, 0.6492], ["O", 0.639, 0.3452, 0.711], ["O", 0.0211, 0.3584, 0.8121], ["O", 0.056, 0.1711, 0.7571], ["Y", 0.8421, 0.3773, 0.9293], ["N", 0.005, 0.9129, 0.7827], ["O", 0.4537, 0.4835, 0.9067], ["O", 0.4985, 0.4961, 0.6507], ["O", 0.7798, 0.0728, 0.8993], ["Y", 0.8758, 0.6373, 0.8698], ["Lu", 0.6161, 0.1938, 0.8616], ["O", 0.9724, 0.8858, 0.8497], ["Lu", 0.6852, 0.0233, 0.6801], ["O", 0.67, 0.6799, 0.8534], ["O", 0.9843, 0.9546, 0.7098], ["O", 0.1692, 0.3318, 0.6509], ["Lu", 0.4074, 0.1851, 0.8097], ["O", 0.0119, 0.4788, 0.7094], ["Lu", 0.1575, 0.9988, 0.743], ["Y", 0.3137, 0.3393, 0.7535], ["O", 0.0076, 0.5056, 0.6493], ["O", 0.6556, 0.8356, 0.9607], ["O", 0.3245, 0.7056, 0.7085], ["O", 0.8268, 0.6393, 0.7047], ["Lu", 0.0363, 0.1261, 0.8024], ["O", 0.5822, 0.9615, 0.8511], ["Y", 0.3483, 0.7978, 0.859], ["O", 0.9966, 0.9827, 0.6494], ["O", 0.5836, 0.1787, 0.9089], ["O", 0.8498, 0.1682, 0.6494], ["Y", 0.4985, 0.3032, 0.9313], ["Lu", 0.7927, 0.7673, 0.8058], ["N", 0.2393, 0.4999, 0.7531], ["O", 0.6873, 0.7188, 0.7636], ["N", 0.308, 0.5637, 0.8473], ["O", 0.8604, 0.6189, 0.818], ["Lu", 0.4755, 0.6937, 0.7413], ["Lu", 0.6472, 0.6541, 0.9321], ["N", 0.2972, 0.98, 0.8404], ["Lu", 0.3473, 0.8825, 0.6813], ["O", 0.4994, 0.3099, 0.8523], ["Lu", 0.0049, 0.8173, 0.6788], ["Lu", 0.583, 0.9876, 0.9271], ["O", 0.4034, 0.8157, 0.9056], ["O", 0.8333, 0.3837, 0.8622], ["O", 0.5255, 0.3596, 0.7709], ["Y", 0.2003, 0.6889, 0.9322], ["Y", 0.1894, 0.5167, 0.6769], ["O", 0.3362, 0.6888, 0.6488], ["Lu", 0.1478, 0.6563, 0.7383], ["Lu", 0.984, 0.8033, 0.9419], ["N", 0.9934, 0.5348, 0.9603], ["Y", 0.1622, 0.0049, 0.8778], ["O", 0.4537, 0.7737, 0.7857], ["Lu", 0.6907, 0.5223, 0.7441], ["Lu", 0.0551, 0.1461, 0.682], ["O", 0.2561, 0.206, 0.7112], ["Lu", 0.2467, 0.3964, 0.929], ["Y", 0.9558, 0.3054, 0.7452], ["O", 0.804, 0.975, 0.817], ["O", 0.8291, 0.6582, 0.6493], ["O", 0.4892, 0.002, 0.9651], ["O", 0.9995, 0.9883, 0.9648], ["O", 0.5128, 0.9987, 0.6484], ["O", 0.1757, 0.8403, 0.9646], ["O", 0.4924, 0.4875, 0.9634], ["O", 0.2618, 0.2673, 0.8039], ["Lu", 0.4618, 0.4905, 0.8589], ["O", 0.1306, 0.672, 0.785], ["O", 0.6574, 0.3345, 0.6501], ["Y", 0.4569, 0.3096, 0.6814], ["O", 0.505, 0.5199, 0.7176], ["O", 0.7397, 0.0929, 0.7624], ["O", 0.799, 0.664, 0.9659], ["O", 0.1015, 0.4619, 0.9093], ["Y", 0.6532, 0.6761, 0.6798], ["Y", 0.8317, 0.9536, 0.7424], ["N", 0.1481, 0.1838, 0.9074], ["O", 0.3226, 0.635, 0.963], ["O", 0.7504, 0.5267, 0.9118], ["O", 0.6516, 0.8408, 0.7101], ["O", 0.3225, 0.1512, 0.6496], ["O", 0.0858, 0.7937, 0.9023], ["O", 0.1703, 0.8322, 0.6492], ["O", 0.6279, 0.194, 0.8106], ["O", 0.5225, 0.0371, 0.7081], ["Lu", 0.8286, 0.46, 0.681], ["O", 0.8181, 0.4032, 0.7599], ["Y", 0.8414, 0.4101, 0.808], ["Y", 0.5821, 0.1793, 0.7471], ["Lu", 0.2461, 0.5676, 0.7994], ["O", 0.0928, 0.6516, 0.8514], ["O", 0.1645, 0.8409, 0.7135], ["O", 0.8364, 0.1753, 0.9602], ["Lu", 0.0765, 0.448, 0.8607], ["Lu", 0.1009, 0.8131, 0.814], ["O", 0.337, 0.179, 0.9634], ["O", 0.8403, 0.8477, 0.9111], ["O", 0.3562, 0.0657, 0.7661]]}, "structure_after_r2scan": {"lattice_angstrom": [[9.228, 5.328, 0.0], [-9.228, 5.328, 0.0], [0.0, 0.0, 44.758]], "sites_fractional": [["Si", 0.0037, 0.5016, 0.6117], ["Si", 0.1706, 0.8338, 0.612], ["Si", 0.0001, 0.997, 0.6122], ["Si", 0.1687, 0.3327, 0.6127], ["Si", 0.3374, 0.6734, 0.6116], ["Si", 0.3321, 0.1628, 0.6132], ["Si", 0.5003, 0.499, 0.6132], ["Si", 0.6694, 0.837, 0.6122], ["Si", 0.506, 0.0021, 0.6118], ["Si", 0.6659, 0.3323, 0.6128], ["Si", 0.8344, 0.665, 0.6118], ["Si", 0.8383, 0.1695, 0.6126], ["C", 0.1686, 0.6679, 0.5977], ["C", 0.3366, 0.0001, 0.5984], ["C", 0.1669, 0.1656, 0.5989], ["C", 0.335, 0.5018, 0.5994], ["C", 0.5037, 0.8353, 0.5975], ["C", 0.499, 0.3323, 0.599], ["C", 0.6673, 0.6668, 0.5991], ["C", 0.8362, 0.0012, 0.5982], ["C", 0.6707, 0.1693, 0.5984], ["C", 0.8343, 0.4988, 0.5985], ["C", 0.0018, 0.832, 0.5984], ["C", 0.0041, 0.3352, 0.5983], ["Si", 0.1669, 0.6669, 0.5558], ["Si", 0.334, 0.0001, 0.5562], ["Si", 0.1665, 0.1664, 0.5564], ["Si", 0.3336, 0.5002, 0.5565], ["Si", 0.5007, 0.8337, 0.5558], ["Si", 0.4996, 0.3329, 0.5565], ["Si", 0.6664, 0.6665, 0.5564], ["Si", 0.8338, 0.0003, 0.5562], ["Si", 0.6674, 0.1673, 0.5563], ["Si", 0.8334, 0.4994, 0.5562], ["Si", 0.0003, 0.833, 0.5561], ["Si", 0.0007, 0.3335, 0.5562], ["C", 0.1667, 0.5, 0.5421], ["C", 0.3333, 0.8333, 0.5421], ["C", 0.1667, 1.0, 0.5421], ["C", 0.3333, 0.3333, 0.5421], ["C", 0.5, 0.6667, 0.5421], ["C", 0.5, 0.1667, 0.5421], ["C", 0.6667, 0.5, 0.5421], ["C", 0.8333, 0.8333, 0.5421], ["C", 0.6667, 1.0, 0.5421], ["C", 0.8333, 0.3333, 0.5421], ["C", 0.0, 0.6667, 0.5421], ["C", 0.0, 0.1667, 0.5421], ["Si", 0.1667, 0.5, 0.4998], ["Si", 0.3333, 0.8333, 0.4998], ["Si", 0.1667, 1.0, 0.4998], ["Si", 0.3333, 0.3333, 0.4998], ["Si", 0.5, 0.6667, 0.4998], ["Si", 0.5, 0.1667, 0.4998], ["Si", 0.6667, 0.5, 0.4998], ["Si", 0.8333, 0.8333, 0.4998], ["Si", 0.6667, 1.0, 0.4998], ["Si", 0.8333, 0.3333, 0.4998], ["Si", 0.0, 0.6667, 0.4998], ["Si", 0.0, 0.1667, 0.4998], ["C", 0.1667, 0.6667, 0.4857], ["C", 0.3333, 0.0, 0.4857], ["C", 0.1667, 0.1667, 0.4857], ["C", 0.3333, 0.5, 0.4857], ["C", 0.5, 0.8333, 0.4857], ["C", 0.5, 0.3333, 0.4857], ["C", 0.6667, 0.6667, 0.4857], ["C", 0.8333, 0.0, 0.4857], ["C", 0.6667, 0.1667, 0.4857], ["C", 0.8333, 0.5, 0.4857], ["C", 0.0, 0.8333, 0.4857], ["C", 0.0, 0.3333, 0.4857], ["Si", 0.1667, 0.6667, 0.4435], ["Si", 0.3333, 0.0, 0.4435], ["Si", 0.1667, 0.1667, 0.4435], ["Si", 0.3333, 0.5, 0.4435], ["Si", 0.5, 0.8333, 0.4435], ["Si", 0.5, 0.3333, 0.4435], ["Si", 0.6667, 0.6667, 0.4435], ["Si", 0.8333, 0.0, 0.4435], ["Si", 0.6667, 0.1667, 0.4435], ["Si", 0.8333, 0.5, 0.4435], ["Si", 0.0, 0.8333, 0.4435], ["Si", 0.0, 0.3333, 0.4435], ["C", 1.0, 0.5, 0.4296], ["C", 0.1667, 0.8333, 0.4296], ["C", 0.0, 0.0, 0.4296], ["C", 0.1667, 0.3333, 0.4296], ["C", 0.3333, 0.6667, 0.4296], ["C", 0.3333, 0.1667, 0.4296], ["C", 0.5, 0.5, 0.4296], ["C", 0.6667, 0.8333, 0.4296], ["C", 0.5, 1.0, 0.4296], ["C", 0.6667, 0.3333, 0.4296], ["C", 0.8333, 0.6667, 0.4296], ["C", 0.8333, 0.1667, 0.4296], ["Si", 1.0, 0.5, 0.3873], ["Si", 0.1667, 0.8333, 0.3873], ["Si", 0.0, 0.0, 0.3873], ["Si", 0.1667, 0.3333, 0.3873], ["Si", 0.3333, 0.6667, 0.3873], ["Si", 0.3333, 0.1667, 0.3873], ["Si", 0.5, 0.5, 0.3873], ["Si", 0.6667, 0.8333, 0.3873], ["Si", 0.5, 1.0, 0.3873], ["Si", 0.6667, 0.3333, 0.3873], ["Si", 0.8333, 0.6667, 0.3873], ["Si", 0.8333, 0.1667, 0.3873], ["C", 0.1667, 0.6667, 0.3732], ["C", 0.3333, 0.0, 0.3732], ["C", 0.1667, 0.1667, 0.3732], ["C", 0.3333, 0.5, 0.3732], ["C", 0.5, 0.8333, 0.3732], ["C", 0.5, 0.3333, 0.3732], ["C", 0.6667, 0.6667, 0.3732], ["C", 0.8333, 0.0, 0.3732], ["C", 0.6667, 0.1667, 0.3732], ["C", 0.8333, 0.5, 0.3732], ["C", 0.0, 0.8333, 0.3732], ["C", 0.0, 0.3333, 0.3732], ["H", 0.1667, 0.6667, 0.3493], ["H", 0.3333, 0.0, 0.3493], ["H", 0.1667, 0.1667, 0.3493], ["H", 0.3333, 0.5, 0.3493], ["H", 0.5, 0.8333, 0.3493], ["H", 0.5, 0.3333, 0.3493], ["H", 0.6667, 0.6667, 0.3493], ["H", 0.8333, 0.0, 0.3493], ["H", 0.6667, 0.1667, 0.3493], ["H", 0.8333, 0.5, 0.3493], ["H", 0.0, 0.8333, 0.3493], ["H", 0.0, 0.3333, 0.3493], ["Si", 0.9999, 0.5109, 0.9966], ["Si", 0.1678, 0.8346, 0.0009], ["Si", 0.9959, 0.9952, 0.0003], ["Si", 0.1627, 0.3313, 0.0079], ["Si", 0.3301, 0.6603, 0.9991], ["Si", 0.3333, 0.1659, 0.9997], ["Si", 0.4974, 0.4949, 0.9994], ["Si", 0.6607, 0.8328, 0.9975], ["Si", 0.4941, 0.9983, 0.9998], ["Si", 0.6669, 0.3345, 0.9993], ["Si", 0.8248, 0.6643, 0.0019], ["Si", 0.8304, 0.1655, 0.9972], ["C", 0.1679, 0.6671, 0.0138], ["C", 0.3311, 0.0012, 0.0149], ["C", 0.1635, 0.1639, 0.014], ["C", 0.3321, 0.4964, 0.0144], ["C", 0.4959, 0.8305, 0.0131], ["C", 0.4995, 0.3321, 0.014], ["C", 0.6587, 0.666, 0.014], ["C", 0.8301, 0.9993, 0.0125], ["C", 0.6661, 0.1662, 0.0128], ["C", 0.8313, 0.5001, 0.0141], ["C", 0.9973, 0.8309, 0.0145], ["C", 0.9963, 0.3354, 0.0117], ["Si", 0.1668, 0.667, 0.0558], ["Si", 0.3336, 0.0004, 0.0563], ["Si", 0.1664, 0.1657, 0.057], ["Si", 0.3341, 0.5001, 0.0571], ["Si", 0.4991, 0.8328, 0.0555], ["Si", 0.5008, 0.3333, 0.056], ["Si", 0.6648, 0.6665, 0.056], ["Si", 0.8315, 0.9992, 0.0554], ["Si", 0.6666, 0.1662, 0.0554], ["Si", 0.8333, 0.5001, 0.0559], ["Si", 0.9993, 0.8324, 0.0563], ["Si", 0.9985, 0.3338, 0.0562], ["C", 0.1667, 0.5, 0.0702], ["C", 0.3333, 0.8333, 0.0702], ["C", 0.1667, 1.0, 0.0702], ["C", 0.3333, 0.3333, 0.0702], ["C", 0.5, 0.6667, 0.0702], ["C", 0.5, 0.1667, 0.0702], ["C", 0.6667, 0.5, 0.0702], ["C", 0.8333, 0.8333, 0.0702], ["C", 0.6667, 1.0, 0.0702], ["C", 0.8333, 0.3333, 0.0702], ["C", 0.0, 0.6667, 0.0702], ["C", 0.0, 0.1667, 0.0702], ["Si", 0.1667, 0.5, 0.1125], ["Si", 0.3333, 0.8333, 0.1125], ["Si", 0.1667, 1.0, 0.1125], ["Si", 0.3333, 0.3333, 0.1125], ["Si", 0.5, 0.6667, 0.1125], ["Si", 0.5, 0.1667, 0.1125], ["Si", 0.6667, 0.5, 0.1125], ["Si", 0.8333, 0.8333, 0.1125], ["Si", 0.6667, 1.0, 0.1125], ["Si", 0.8333, 0.3333, 0.1125], ["Si", 0.0, 0.6667, 0.1125], ["Si", 0.0, 0.1667, 0.1125], ["C", 0.1667, 0.6667, 0.1266], ["C", 0.3333, 0.0, 0.1266], ["C", 0.1667, 0.1667, 0.1266], ["C", 0.3333, 0.5, 0.1266], ["C", 0.5, 0.8333, 0.1266], ["C", 0.5, 0.3333, 0.1266], ["C", 0.6667, 0.6667, 0.1266], ["C", 0.8333, 0.0, 0.1266], ["C", 0.6667, 0.1667, 0.1266], ["C", 0.8333, 0.5, 0.1266], ["C", 0.0, 0.8333, 0.1266], ["C", 0.0, 0.3333, 0.1266], ["Si", 0.1667, 0.6667, 0.1688], ["Si", 0.3333, 0.0, 0.1688], ["Si", 0.1667, 0.1667, 0.1688], ["Si", 0.3333, 0.5, 0.1688], ["Si", 0.5, 0.8333, 0.1688], ["Si", 0.5, 0.3333, 0.1688], ["Si", 0.6667, 0.6667, 0.1688], ["Si", 0.8333, 0.0, 0.1688], ["Si", 0.6667, 0.1667, 0.1688], ["Si", 0.8333, 0.5, 0.1688], ["Si", 0.0, 0.8333, 0.1688], ["Si", 0.0, 0.3333, 0.1688], ["C", 1.0, 0.5, 0.1827], ["C", 0.1667, 0.8333, 0.1827], ["C", 0.0, 0.0, 0.1827], ["C", 0.1667, 0.3333, 0.1827], ["C", 0.3333, 0.6667, 0.1827], ["C", 0.3333, 0.1667, 0.1827], ["C", 0.5, 0.5, 0.1827], ["C", 0.6667, 0.8333, 0.1827], ["C", 0.5, 1.0, 0.1827], ["C", 0.6667, 0.3333, 0.1827], ["C", 0.8333, 0.6667, 0.1827], ["C", 0.8333, 0.1667, 0.1827], ["Si", 1.0, 0.5, 0.225], ["Si", 0.1667, 0.8333, 0.225], ["Si", 0.0, 0.0, 0.225], ["Si", 0.1667, 0.3333, 0.225], ["Si", 0.3333, 0.6667, 0.225], ["Si", 0.3333, 0.1667, 0.225], ["Si", 0.5, 0.5, 0.225], ["Si", 0.6667, 0.8333, 0.225], ["Si", 0.5, 1.0, 0.225], ["Si", 0.6667, 0.3333, 0.225], ["Si", 0.8333, 0.6667, 0.225], ["Si", 0.8333, 0.1667, 0.225], ["C", 0.1667, 0.6667, 0.2391], ["C", 0.3333, 0.0, 0.2391], ["C", 0.1667, 0.1667, 0.2391], ["C", 0.3333, 0.5, 0.2391], ["C", 0.5, 0.8333, 0.2391], ["C", 0.5, 0.3333, 0.2391], ["C", 0.6667, 0.6667, 0.2391], ["C", 0.8333, 0.0, 0.2391], ["C", 0.6667, 0.1667, 0.2391], ["C", 0.8333, 0.5, 0.2391], ["C", 0.0, 0.8333, 0.2391], ["C", 0.0, 0.3333, 0.2391], ["H", 0.1667, 0.6667, 0.263], ["H", 0.3333, 0.0, 0.263], ["H", 0.1667, 0.1667, 0.263], ["H", 0.3333, 0.5, 0.263], ["H", 0.5, 0.8333, 0.263], ["H", 0.5, 0.3333, 0.263], ["H", 0.6667, 0.6667, 0.263], ["H", 0.8333, 0.0, 0.263], ["H", 0.6667, 0.1667, 0.263], ["H", 0.8333, 0.5, 0.263], ["H", 0.0, 0.8333, 0.263], ["H", 0.0, 0.3333, 0.263], ["O", 0.9012, 0.1573, 0.7072], ["Lu", 0.6284, 0.9899, 0.8025], ["Lu", 0.9562, 0.0938, 0.9278], ["O", 0.6692, 0.3405, 0.9626], ["Y", 0.7808, 0.927, 0.8655], ["O", 0.6724, 0.845, 0.6489], ["O", 0.6502, 0.3473, 0.7107], ["O", 0.0334, 0.3617, 0.8116], ["O", 0.0698, 0.1777, 0.757], ["Y", 0.8462, 0.3924, 0.9279], ["N", 0.0193, 0.9214, 0.7819], ["O", 0.4803, 0.4972, 0.9048], ["O", 0.5009, 0.4973, 0.6506], ["O", 0.802, 0.0964, 0.8979], ["Y", 0.9005, 0.6547, 0.868], ["Lu", 0.6329, 0.2015, 0.862], ["O", 0.9933, 0.9032, 0.8497], ["Lu", 0.6941, 0.027, 0.6796], ["O", 0.6922, 0.6933, 0.8523], ["O", 0.9957, 0.9589, 0.7097], ["O", 0.1713, 0.3331, 0.6503], ["Lu", 0.4246, 0.1934, 0.8096], ["O", 0.0193, 0.4833, 0.7089], ["Lu", 0.171, 0.0034, 0.7427], ["Y", 0.3249, 0.3436, 0.7534], ["O", 0.0117, 0.5067, 0.6486], ["O", 0.655, 0.8356, 0.9605], ["O", 0.3354, 0.7074, 0.7077], ["O", 0.8351, 0.6414, 0.7041], ["Lu", 0.0517, 0.1381, 0.8028], ["O", 0.5959, 0.9685, 0.8509], ["Y", 0.3634, 0.8069, 0.8604], ["O", 0.9995, 0.9848, 0.6492], ["O", 0.5945, 0.1896, 0.9095], ["O", 0.8487, 0.1729, 0.6488], ["Y", 0.4883, 0.2946, 0.9321], ["Lu", 0.8085, 0.7767, 0.805], ["N", 0.2513, 0.5057, 0.7525], ["O", 0.7016, 0.7224, 0.7629], ["N", 0.3267, 0.5746, 0.847], ["O", 0.8781, 0.6301, 0.8168], ["Lu", 0.4873, 0.6973, 0.7405], ["Lu", 0.659, 0.6633, 0.9324], ["N", 0.3154, 0.9904, 0.8403], ["Lu", 0.3536, 0.8821, 0.6805], ["O", 0.5176, 0.3193, 0.8517], ["Lu", 0.0109, 0.8193, 0.6784], ["Lu", 0.6062, 0.0002, 0.9288], ["O", 0.4272, 0.8242, 0.9068], ["O", 0.8479, 0.3972, 0.8626], ["O", 0.5355, 0.3591, 0.7697], ["Y", 0.2186, 0.7076, 0.9333], ["Y", 0.1925, 0.5178, 0.6759], ["O", 0.3378, 0.6896, 0.6482], ["Lu", 0.1579, 0.6598, 0.7376], ["Lu", 0.985, 0.8025, 0.939], ["N", 0.0041, 0.53, 0.9594], ["Y", 0.1855, 0.0219, 0.8767], ["O", 0.4705, 0.7809, 0.7845], ["Lu", 0.7035, 0.5263, 0.7439], ["Lu", 0.0705, 0.1498, 0.682], ["O", 0.2683, 0.2092, 0.7113], ["Lu", 0.2762, 0.4311, 0.9252], ["Y", 0.9674, 0.3106, 0.745], ["O", 0.8183, 0.9842, 0.8164], ["O", 0.8337, 0.6603, 0.649], ["O", 0.4829, 0.9946, 0.9641], ["O", 0.0015, 0.9902, 0.964], ["O", 0.5181, 0.0017, 0.648], ["O", 0.1701, 0.8397, 0.9646], ["O", 0.4903, 0.4872, 0.9624], ["O", 0.2777, 0.2746, 0.8038], ["Lu", 0.4847, 0.5038, 0.8572], ["O", 0.1474, 0.6813, 0.7843], ["O", 0.661, 0.3371, 0.6495], ["Y", 0.4663, 0.3101, 0.6809], ["O", 0.5158, 0.5229, 0.7172], ["O", 0.7509, 0.0985, 0.7616], ["O", 0.8059, 0.6699, 0.966], ["O", 0.1314, 0.4939, 0.907], ["Y", 0.6592, 0.6782, 0.6792], ["Y", 0.8445, 0.9594, 0.7422], ["N", 0.1748, 0.2094, 0.9077], ["O", 0.3234, 0.6271, 0.9631], ["O", 0.7973, 0.5697, 0.9123], ["O", 0.6639, 0.8456, 0.7097], ["O", 0.3235, 0.1551, 0.6496], ["O", 0.1131, 0.8152, 0.9012], ["O", 0.175, 0.8342, 0.6488], ["O", 0.6444, 0.2024, 0.8107], ["O", 0.53, 0.0409, 0.7071], ["Lu", 0.8349, 0.4617, 0.6803], ["O", 0.8325, 0.4123, 0.76], ["Y", 0.8568, 0.4189, 0.8081], ["Y", 0.5916, 0.1815, 0.7466], ["Lu", 0.2641, 0.579, 0.7988], ["O", 0.1101, 0.6619, 0.8493], ["O", 0.1741, 0.8439, 0.7127], ["O", 0.8356, 0.1697, 0.9599], ["Lu", 0.0948, 0.4602, 0.8599], ["Lu", 0.1223, 0.8266, 0.8128], ["O", 0.3325, 0.1734, 0.9639], ["O", 0.8501, 0.8661, 0.9107], ["O", 0.3675, 0.0652, 0.7666]]}, "definitions": "The barrier for holes is the channel's valence edge less the insulator's, and that for electrons is the insulator's conduction edge less the channel's. By our own rule, the glass's valence edge passes over one filled level for every 20 anions, which in oxides usually puts it 0.2 to 0.7 eV under the highest, and with nitrogen can put it further. Its conduction edge passes over up to as many empty levels that are spread over fewer than ten atoms.", "run_times": ["r²SCAN and HSE06 on the channel's crystal (8 atoms): 8 s on 16 vCPUs (Intel Xeon).", "melt, quench and vibrations of the glass with PET-MAD, 6 runs (97 atoms): 1,610 to 1,893 s each on 4 vCPUs (AMD EPYC).", "r²SCAN relaxation of the glass in the DFT code, 6 runs (97 atoms): 231 to 639 s each on 16 vCPUs (AMD EPYC, Intel Xeon).", "levels of the glass in the DFT code, once with HSE06 and twice with dielectric-dependent PBE0, 6 runs (97 atoms): 412 to 849 s each on 16 vCPUs (AMD EPYC, Intel Xeon).", "melt and quench of the insulator on the channel with PET-MAD, 10 runs (272 atoms): 753 to 1,747 s each on 16 vCPUs (AMD EPYC, Intel Xeon).", "r²SCAN relaxation of the stack in the DFT code, 10 runs (368 atoms): 267 to 894 s each on 16 vCPUs (AMD EPYC, Intel Xeon)."]}